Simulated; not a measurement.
{"formula": "CaCoAs2O7", "space_group": "P2_1/c", "property": "refractive index and optical absorption", "method": {"name": "r²SCAN+U by independent particles, moved to HSE06's gap, without excitons, local fields, phonons or spin–orbit coupling", "program": "dft", "known_error": "We have no test on magnets, and in our tests on 54 other crystals with direct gaps over 1.2 eV, it missed the refractive index measured below the gap by 3% on average."}, "notes": ["In a magnet one shift for all transitions is crude, and those within an ion's own shell, which colour many such crystals, are missing.", "The onsets share the error of HSE06's gap. In our tests on 44 magnetic insulators of 3d metals, HSE06 missed the measured gap, mostly an edge of absorption, by 0.7 eV on average, and was usually too wide.", "The remaining notes are on the crystal's structure and ground state.", "In our tests on oxides, the gap in r²SCAN with a U missed measured ones by 0.5 eV on average, and was about as often too wide as too narrow.", "r²SCAN+U can choose the wrong magnetic order, or give one to a crystal that really has none."], "values": {"refractive_index_at_long_wavelengths": 1.78, "electronic_permittivity": 3.16, "refractive_index_at_589_nm": 1.81, "refractive_index_at_589_nm_by_polarisation": {"at 44° from c": 1.78, "along b": 1.82, "at 22° from a": 1.82}, "birefringence_at_long_wavelengths": 0.036, "birefringence_at_589_nm": 0.039, "abbe_number": 41, "onset_of_direct_absorption_at_1_per_μm_eV": 4.63, "onset_above_band_gap_eV": 0.59, "onset_of_direct_absorption_at_10_per_μm_eV": 5.68, "direct_absorption_at_589_nm_per_μm": 0, "efficiency_of_an_ideal_solar_cell_0.5_μm_thick_by_direct_absorption_percent": 0.0}, "structure": {"cell": {"a": 7.372, "b": 8.98, "c": 9.332, "beta": 111.06}, "sites": [["Ca", "4e", 0.2424, 0.0637, 0.0541], ["Co", "4e", 0.3024, 0.0504, 0.6908], ["As", "4e", 0.0847, 0.7361, 0.7735], ["As", "4e", 0.4902, 0.7013, 0.0512], ["O", "4e", 0.0767, 0.6368, 0.6201], ["O", "4e", 0.1244, 0.2311, 0.6954], ["O", "4e", 0.1649, 0.5874, 0.2882], ["O", "4e", 0.2562, 0.6439, 0.9343], ["O", "4e", 0.3515, 0.1884, 0.5388], ["O", "4e", 0.4772, 0.0856, 0.3021], ["O", "4e", 0.4965, 0.6184, 0.5981]], "relaxed_in": "r²SCAN+U (U = 2.3 eV on Co)", "starting_structure": "a calculated one from the Materials Project"}, "ground_state": {"method": "r²SCAN+U", "program": "dft", "energy_above_hull_meV_per_atom": 11, "magnetic_order": "antiferromagnetic"}, "notes_on_the_results": {"notes": ["Every transition is moved up by 0.90 eV, which makes the least direct gap 4.05 eV, as in HSE06. That is also its band gap, to within 0.02 eV.", "The transition across r²SCAN+U's least direct gap, at Γ, is weak: its Kane energy 2|p|²/m is 0.01 eV, as a mean over polarisations. The first transition at that point whose mean Kane energy is 1 eV or more lies 1.38 eV higher.", "Direct absorption that is under 1 per μm, but can still matter in a thick piece, begins at the least direct gap of 4.05 eV.", "The polarisations' onsets lie close together: their spread, from where one reaches 1 per μm to where all do, is 0.05 eV.", "Up to 11 eV, the mean ε₂, smoothed by 0.1 eV, has a peak of 2.4 at 8.0 eV."]}, "run_times": {"this_property": ["HSE06 single point with band energies (44 atoms, 12 k-points, bands at 6 k-points, spin-polarised): 2.6 min on 32 vCPUs (AMD EPYC).", "r²SCAN+U single point with independent-particle optics (44 atoms, 72 k-points, 36-point k-mesh for the optics, 364 bands, k·p interpolation between the k-points, spin-polarised): 4.2 min on 16 vCPUs (AMD EPYC).", "r²SCAN+U single point with independent-particle optics (44 atoms, 72 k-points, 1 k-point for the optics, 107 empty bands, spin-polarised): 10 min on 16 vCPUs (AMD EPYC).", "Together these used 5.2 vCPU-hours."]}}